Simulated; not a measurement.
{"formula": "CeCu2P2", "space_group": "P-3m1", "property": "spin–orbit splittings at the band edges", "method": {"name": "r²SCAN with spin–orbit coupling", "program": "dft", "known_error": "In our tests on 11 semiconductors with no atom heavier than tellurium, r²SCAN's split-off energies were typically 5% under the measured ones (in Carrier and Wei, arXiv:cond-mat/0403409), while its gaps are usually too narrow, and its spin splittings have had only one test against measurement (Sakano et al., arXiv:1205.3005)."}, "notes": ["The bands, and so the gap, were made self-consistent with spin–orbit coupling, with no atom moved.", "The crystal has an inversion, which with time reversal keeps every level twofold, so no band's spins are split.", "The remaining notes are on the crystal's structure and ground state.", "r²SCAN leaves the 4f electron of trivalent Ce at the Fermi level, which can make an insulator a metal. A partly filled 4f shell has several states in r²SCAN, and a calculation can end in one that is up to 0.1 eV per atom above the lowest."], "caution": "The crystal's structure or ground state is in some doubt; see the notes after the results.", "structure": {"cell": {"a": 3.945, "c": 6.438}, "sites": [["Ce", "1a", 0, 0, 0], ["Cu", "2d", "1/3", "2/3", 0.3688], ["P", "2d", "1/3", "2/3", 0.7355]], "relaxed_in": "r²SCAN", "starting_structure": "a calculated one from the Alexandria database"}, "values": {"r²SCAN_gap_without_the_coupling_eV": 0.36, "r²SCAN_gap_with_the_coupling_eV": 0.28, "valence_top_at": "Γ", "conduction_bottom_at": "A", "valence_spin_splitting_meV": 0, "valence_spin_splitting_coefficient_α_eV_Å": 0, "conduction_spin_splitting_meV": 0, "conduction_spin_splitting_coefficient_α_eV_Å": 0}, "ground_state": {"method": "r²SCAN", "program": "dft", "energy_above_hull_meV_per_atom": 13, "magnetic_order": "none"}, "notes_on_the_results": {"notes": ["Without the coupling, neither edge is a threefold level that lies clear of the other bands, so no split-off energy is given.", "The remaining notes are on the crystal's structure and ground state.", "The crystal lies 13 meV per atom above another structure of this formula, one from our own calculations in space group Pnma.", "In r²SCAN, a gap as narrow as this crystal's is often half the real one, or less.", "Its Ce comes out tetravalent, with no moment, which is doubtful in a compound without N, O, F or Cl: in our tests Ce was trivalent in all 30 such compounds that had a gap and a measured structure, though most of their formulas ask for that. So the real crystal, if it exists, may have moments on Ce, and then a narrower gap or none, whatever the method's usual error."]}, "run_times": {"this_property": ["r²SCAN+SOC single point with band energies (5 atoms, 240 k-points, with a search for the band edges over many further k-points): 9 s on 16 vCPUs (AMD EPYC)."]}}